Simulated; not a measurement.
{"formula": "ThBi", "space_group": "Pm-3m", "property": "Bader charges", "method": {"name": "r²SCAN+rVV10, with Bader's analysis of the density", "program": "our DFT code", "known_error": "In our tests on over 100 crystals, our DFT code's and VASP's mean charges of an element differed by 0.01 e in the median, and by about 0.3 e at most, in perchlorates, where our DFT code's match a calculation with all the electrons."}, "notes": ["A Bader charge is not an oxidation state: in a salt it's usually smaller, and in an alloy it also counts how the atoms share the space.", "Our own script averages the atoms' charges, and gives any maximum of the density on a bond between two like atoms of a non-metal or metalloid to those atoms.", "Electrons between the atoms, as in an electride, count as an atom's unless the density has a maximum there.", "The values leave out spin–orbit coupling.", "The remaining notes are on the crystal's structure and ground state.", "A real form can lie above another if it is made at high pressure or temperature. DFT can also misrank two forms, as r²SCAN puts rutile above anatase, and hcp Co above bcc.", "r²SCAN+rVV10 can give a metal moments that are too large, or that the real one lacks, and can choose the wrong order."], "caution": "The crystal's structure or ground state is in some doubt; see the notes after the results.", "structure": {"cell": {"a": 3.933}, "sites": [["Th", "1a", 0, 0, 0], ["Bi", "1b", 0.5, 0.5, 0.5]], "relaxed_in": "r²SCAN+rVV10", "starting_structure": "a calculated one from the Materials Project"}, "values": {"mean_charges_e": {"Th": 1.35, "Bi": -1.35}, "mean_basin_volumes_Å3": {"Th": 26.7, "Bi": 34.1}}, "ground_state": {"method": "r²SCAN+rVV10", "program": "our DFT code", "energy_above_hull_meV_per_atom": 77, "magnetic_order": "ferromagnetic", "kind_of_order_is_decided_in_this_method": false}, "notes_on_the_results": {"notes": ["The remaining notes are on the crystal's structure and ground state.", "Another structure of this formula, one built by analogy with a form of CeBi, in space group Fm-3m, lies 60 meV per atom below the crystal.", "The magnetic order is undecided, since the lowest states are too close to rank with confidence."]}, "run_times": {"this_property": ["Our DFT code, r²SCAN+rVV10 single point with Bader charges (2 atoms, 3,456 k-points, spin-polarised): 23 s on 4 vCPUs (AMD EPYC)."]}}